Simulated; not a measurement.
{"formula": "CePd5Ge3", "space_group": "Pnma", "property": "relaxed structure and formation energy", "method": {"name": "r²SCAN", "program": "dft", "known_error": "On alloys and other crystals with few anions or none in our tests, it missed measured formation enthalpies by 0.05 eV per atom and volumes by 1.5% on average. Its competing phases and elements may have used any of our builds. Put on one zero, their energies agreed within 0.13 meV per atom in nine of ten, but about one magnetic run in fifty ended in another state."}, "notes": ["A learned potential took the relaxation's first steps, and DFT finished it. No distortion of lower symmetry was looked for, except any that an order of spins or orbitals brings, so the crystal may be unstable against one.", "The hull is built from a list of measured and predicted phases of these elements, in the same method. Most of those were relaxed by a learned potential and then loosely by DFT, which in a few left the potential's cell as it was.", "In our tests the cohesive energies of 22 transition metals missed by 0.4 eV per atom on average, and a compound carries its elements' errors in proportion.", "The states at the Fermi level are averaged over about 0.1 eV.", "A label such as Pd1 counts that element's sites, in the structure's order.", "The formation energy is relative to fcc Ce, fcc Pd (ferromagnetic in r²SCAN, unlike the real metal; the moments lower that metal by about 10 meV per Pd atom) and diamond Ge.", "Our list of phases has no other structure of this formula, so none was compared.", "r²SCAN leaves the 4f electron of trivalent Ce at the Fermi level, which can make an insulator a metal. A partly filled 4f shell has several states in r²SCAN, and a calculation can end in one that is up to 0.1 eV per atom above the lowest.", "r²SCAN can give a metal moments that are too large, or that the real one lacks, and can choose the wrong order.", "The moment on Ce is the spin alone, without the orbital moment, which opposes the spin and is usually larger."], "caution": "Some of these results are doubtful; see the notes after them.", "values": {"formation_energy_eV_per_atom": -0.716, "energy_above_hull_meV_per_atom": 0, "cohesive_energy_eV_per_atom": 4.73, "band_gap_eV": 0.0, "states_at_fermi_level_per_eV_per_atom": 0.42, "unenhanced_sommerfeld_coefficient_mJ_per_K2_per_mol_of_atoms": 0.99, "density_g_per_cm3": 9.61, "volume_Å3_per_atom": 17.08, "magnetic_order": "ferromagnetic", "kind_of_order_is_decided_in_this_method": false, "net_moment_μB_per_formula_unit": 1.05, "dimensions_of_bonding": 3, "is_polar": false, "nearest_neighbours_Å": {"Pd–Ge": 2.44, "Ce–Ge": 3.15}, "neighbours": {"Ce": "6 Ge (2 at 3.15, 2 at 3.18 and 2 at 3.21 Å) and 11 Pd at 3.20 to 3.58 Å", "Pd1": "4 Ge (1 at 2.46, 2 at 2.53 and 1 at 2.54 Å), 5 Pd (4 at 2.77 and 1 at 2.84 Å) and 1 Ce at 3.28 Å", "Pd2": "5 Ge (1 at 2.48, 2 at 2.68 and 2 at 2.78 Å), 8 Pd at 2.84 to 3.34 Å and 1 Ce at 3.54 Å", "Pd3": "4 Ge (1 at 2.44, 1 at 2.51 and 2 at 2.60 Å), 5 Pd (1 at 2.89, 2 at 2.93 and 2 at 3.18 Å) and 3 Ce (2 at 3.29 and 1 at 3.34 Å)", "Pd4 and Pd5": "4 Ge at 2.49 to 2.65 Å, 5 Pd at 2.77 to 2.99 Å and 3 Ce at 3.20 to 3.58 Å", "Ge1, Ge2 and Ge3": "7 Pd at 2.44 to 2.78 Å and 2 Ce at 3.15 to 3.21 Å"}, "shortest_distances_of_other_pairs_Å": {"Ge–Ge": 3.24}, "lowest_mixture_of_other_formulas": [{"formula": "CePd3Ge2", "space_group": "C2/m", "share_of_atoms": 0.667, "formation_energy_eV_per_atom": -0.808, "structure_is_from": "Alexandria"}, {"formula": "Pd2Ge", "space_group": "P-62m", "share_of_atoms": 0.333, "formation_energy_eV_per_atom": -0.522, "structure_is_from": "the Materials Project"}], "energy_above_that_mixture_meV_per_atom": -4}, "structure": {"cell": {"a": 20.296, "b": 4.138, "c": 7.322}, "sites": [["Ce", "4c", 0.1455, 0.25, 0.1221], ["Pd", "4c", 0.0135, 0.25, 0.3796], ["Pd", "4c", 0.1154, 0.25, 0.6457], ["Pd", "4c", 0.2949, 0.25, 0.9293], ["Pd", "4c", 0.3003, 0.25, 0.3239], ["Pd", "4c", 0.4941, 0.25, 0.6285], ["Ge", "4c", 0.2375, 0.25, 0.6254], ["Ge", "4c", 0.4151, 0.25, 0.907], ["Ge", "4c", 0.4245, 0.25, 0.3492]], "relaxed_in": "r²SCAN", "before_relaxation": {"source": "a calculated one from the Materials Project", "space_group": "Pnma", "cell": {"a": 20.313, "b": 4.141, "c": 7.324}, "sites": [["Ce", "4c", 0.1455, 0.25, 0.1209], ["Pd", "4c", 0.0137, 0.25, 0.3796], ["Pd", "4c", 0.1155, 0.25, 0.6454], ["Pd", "4c", 0.2949, 0.25, 0.9282], ["Pd", "4c", 0.3004, 0.25, 0.3232], ["Pd", "4c", 0.4942, 0.25, 0.6285], ["Ge", "4c", 0.2376, 0.25, 0.6242], ["Ge", "4c", 0.415, 0.25, 0.9071], ["Ge", "4c", 0.4247, 0.25, 0.3491]]}}, "notes_on_the_results": {"notes": ["The relaxed crystal is itself among the listed phases, one from the Materials Project, and the Materials Project or the COD lists a sample in its space group.", "The magnetic order is undecided, since the runs disagree on how the lowest states rank.", "The magnetic order is in doubt, since the runs that ranked the orders may have filled the orbitals differently."]}, "run_times": {"relaxation_and_ground_state": ["The learned potential PET-MAD, first guess at the structure, which DFT may not use (36 atoms): 14 s on 4 vCPUs (Intel Xeon).", "r²SCAN single point, 11 runs (spin-polarised): from 5.2 min (36 atoms, 18 k-points) to 37 min (72 atoms, 40 k-points, light settings) on 16 vCPUs (Intel Xeon), summing to 3.2 h.", "r²SCAN single point, 4 runs (spin-polarised): from 8.9 min (36 atoms, 80 k-points, light settings) to 2.3 h (72 atoms, 80 k-points) on 32 vCPUs, summing to 3.3 h.", "r²SCAN relaxation, 3 runs (36 atoms, spin-polarised): from 27 min (60 k-points, 6 steps) to 53 min (60 k-points, 5 steps) on 16 vCPUs (Intel Xeon), summing to 1.9 h.", "r²SCAN relaxation (72 atoms, 40 k-points, spin-polarised, 5 steps): 2.9 h on 32 vCPUs (Intel Xeon).", "r²SCAN single point (36 atoms, 80 k-points, light settings): 23 s on 16 vCPUs (Intel Xeon).", "r²SCAN relaxation, with its SCF unconverged (72 atoms, 40 k-points, spin-polarised): 37 min on 16 vCPUs (Intel Xeon).", "r²SCAN single point, out of memory (72 atoms, 80 k-points, spin-polarised): 4 s on 32 vCPUs (AMD EPYC).", "r²SCAN single point with band energies (36 atoms, 160 k-points, bands at 94 k-points, spin-polarised): 19 min on 16 vCPUs (Intel Xeon).", "Together these used 295 vCPU-hours."]}}